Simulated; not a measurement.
{"formula": "C28H22CuN4O6", "space_group": "P-1", "property": "electric field gradients and quadrupole couplings", "method": {"name": "r²SCAN+rVV10", "program": "dft", "known_error": "In our tests on 74 crystals, none a known magnet or with a U, 83 quadrupole couplings lay typically 10% from the measured ones, but small ones can be far off, and in four salts with nearly degenerate d orbitals Fe's Mössbauer splittings were mostly 1.6 to 3 times too large."}, "notes": ["The gradients are for atoms at rest. Vzz is the tensor's principal value of largest size. A coupling is the size of eQVzz/h, for the isotope's tabulated quadrupole moment Q (Stone, IAEA, INDC(NDS)-0833, 2021). A site's number counts its element's sites in the structure's order.", "The gradients are those of the magnetic state, whose order, uneven filling of the orbitals or slight distortion can give a site a gradient or an asymmetry that the structure's symmetry forbids. Where it makes a site's atoms differ, the largest is given. An NQR line leaves out the hyperfine field of that order, which would split it.", "Our tests had no ²H, and no ¹⁴N in a molecule. Where water or a CH₃, NH₃ or NH₄ group turns, a measured coupling is an average, and can be far smaller.", "The remaining notes are on the crystal's structure and ground state.", "r²SCAN binds monovalent Cu in oxides too weakly against divalent Cu and the metal, by about 0.1 eV for each Cu atom in our test against measurement. So it makes Cu₂O unstable against CuO and Cu, though the real one is stable.", "Without a U, the gap in r²SCAN+rVV10 of a compound with moments on an open d shell can be several times too narrow.", "r²SCAN+rVV10 can choose the wrong magnetic order, or give one to a crystal that really has none."], "caution": "Some of these results are doubtful; see the notes after them.", "structure": {"cell": {"a": 8.15, "b": 8.172, "c": 10.934, "alpha": 69.1, "beta": 75.6, "gamma": 59.66}, "sites": [["N", "2i", 0.2719, 0.8669, 0.0346], ["N", "2i", 0.416, 0.3036, 0.9883], ["H", "2i", 0.1512, 0.3354, 0.087], ["H", "2i", 0.1544, 0.5028, 0.6604], ["H", "2i", 0.1699, 0.7774, 0.636], ["H", "2i", 0.1482, 0.5494, 0.9609], ["H", "2i", 0.2373, 0.481, 0.1121], ["H", "2i", 0.26, 0.9614, 0.1985], ["H", "2i", 0.2897, 0.6586, 0.4474], ["H", "2i", 0.3829, 0.1976, 0.2939], ["H", "2i", 0.4039, 0.5068, 0.2656], ["H", "2i", 0.4089, 0.7123, 0.8867], ["H", "2i", 0.3476, 0.2475, 0.8353], ["Cu", "1a", 0, 0, 0], ["C", "2i", 0.1237, 0.1717, 0.7207], ["C", "2i", 0.1213, 0.9817, 0.7347], ["C", "2i", 0.1762, 0.9107, 0.6267], ["C", "2i", 0.1971, 0.2663, 0.5946], ["C", "2i", 0.207, 0.4381, 0.5789], ["C", "2i", 0.2262, 0.4243, 0.0401], ["C", "2i", 0.2471, 1.0008, 0.5026], ["C", "2i", 0.2597, 0.1819, 0.4898], ["C", "2i", 0.2812, 0.5248, 0.4605], ["C", "2i", 0.3337, 0.2686, 0.372], ["C", "2i", 0.3474, 0.881, 0.1275], ["C", "2i", 0.3451, 0.4387, 0.3575], ["C", "2i", 0.4183, 0.7547, 0.9664], ["C", "2i", 0.4583, 0.2244, 0.8861], ["O", "2i", 0.0675, 0.2395, 0.8157], ["O", "2i", 0.0688, 0.8943, 0.8482], ["O", "2i", 0.2996, 0.9333, 0.4069]], "relaxed_in": "r²SCAN+rVV10", "starting_structure": "a measured one from the Crystallography Open Database"}, "values": {"sites": {"N1": {"Vzz_1e21_V_per_m2": -4.53, "asymmetry": 0.52, "isotope": "14N", "quadrupole_coupling_size_MHz": 2.24, "highest_NQR_line_MHz": 1.97}, "N2": {"Vzz_1e21_V_per_m2": -4.43, "asymmetry": 0.15, "isotope": "14N", "quadrupole_coupling_size_MHz": 2.19, "highest_NQR_line_MHz": 1.72}, "H1": {"Vzz_1e21_V_per_m2": 2.72, "asymmetry": 0.08, "isotope": "2H", "quadrupole_coupling_size_MHz": 0.188, "highest_NQR_line_MHz": 0.144}, "H2": {"Vzz_1e21_V_per_m2": 2.88, "asymmetry": 0.05, "isotope": "2H", "quadrupole_coupling_size_MHz": 0.199, "highest_NQR_line_MHz": 0.151}, "H3": {"Vzz_1e21_V_per_m2": 2.95, "asymmetry": 0.08, "isotope": "2H", "quadrupole_coupling_size_MHz": 0.204, "highest_NQR_line_MHz": 0.157}, "H4": {"Vzz_1e21_V_per_m2": 2.7, "asymmetry": 0.08, "isotope": "2H", "quadrupole_coupling_size_MHz": 0.186, "highest_NQR_line_MHz": 0.144}, "H5": {"Vzz_1e21_V_per_m2": 2.78, "asymmetry": 0.08, "isotope": "2H", "quadrupole_coupling_size_MHz": 0.192, "highest_NQR_line_MHz": 0.148}, "H6": {"Vzz_1e21_V_per_m2": 2.9, "asymmetry": 0.06, "isotope": "2H", "quadrupole_coupling_size_MHz": 0.201, "highest_NQR_line_MHz": 0.153}, "H7": {"Vzz_1e21_V_per_m2": 2.6, "asymmetry": 0.07, "isotope": "2H", "quadrupole_coupling_size_MHz": 0.179, "highest_NQR_line_MHz": 0.138}, "H8": {"Vzz_1e21_V_per_m2": 2.87, "asymmetry": 0.04, "isotope": "2H", "quadrupole_coupling_size_MHz": 0.198, "highest_NQR_line_MHz": 0.151}, "H9": {"Vzz_1e21_V_per_m2": 2.86, "asymmetry": 0.06, "isotope": "2H", "quadrupole_coupling_size_MHz": 0.198, "highest_NQR_line_MHz": 0.151}, "H10": {"Vzz_1e21_V_per_m2": 2.94, "asymmetry": 0.1, "isotope": "2H", "quadrupole_coupling_size_MHz": 0.203, "highest_NQR_line_MHz": 0.157}, "H11": {"Vzz_1e21_V_per_m2": 2.92, "asymmetry": 0.1, "isotope": "2H", "quadrupole_coupling_size_MHz": 0.202, "highest_NQR_line_MHz": 0.156}, "Cu": {"Vzz_1e21_V_per_m2": -12.1, "asymmetry": 0.1, "Vzz_axis": "at 86° to its shortest bond (to O)", "isotope": "63Cu", "quadrupole_coupling_size_MHz": 64.4, "highest_NQR_line_MHz": 32.3}, "C1": {"Vzz_1e21_V_per_m2": 4.82, "asymmetry": 0.26}, "C2": {"Vzz_1e21_V_per_m2": 3.0, "asymmetry": 1.0}, "C3": {"Vzz_1e21_V_per_m2": 1.11, "asymmetry": 0.44}, "C4": {"Vzz_1e21_V_per_m2": 2.31, "asymmetry": 0.46}, "C5": {"Vzz_1e21_V_per_m2": 3.34, "asymmetry": 0.13}, "C6": {"Vzz_1e21_V_per_m2": 3.78, "asymmetry": 0.07}, "C7": {"Vzz_1e21_V_per_m2": 4.16, "asymmetry": 0.28}, "C8": {"Vzz_1e21_V_per_m2": 2.95, "asymmetry": 0.22}, "C9": {"Vzz_1e21_V_per_m2": 3.6, "asymmetry": 0.2}, "C10": {"Vzz_1e21_V_per_m2": 3.25, "asymmetry": 0.05}, "C11": {"Vzz_1e21_V_per_m2": -2.46, "asymmetry": 0.1}, "C12": {"Vzz_1e21_V_per_m2": 3.38, "asymmetry": 0.14}, "C13": {"Vzz_1e21_V_per_m2": -1.63, "asymmetry": 0.4}, "C14": {"Vzz_1e21_V_per_m2": -2.45, "asymmetry": 0.56}, "O1": {"Vzz_1e21_V_per_m2": -16.6, "asymmetry": 0.22, "isotope": "17O", "quadrupole_coupling_size_MHz": 10.3, "highest_NQR_line_MHz": 3.06}, "O2": {"Vzz_1e21_V_per_m2": 11.3, "asymmetry": 0.6, "isotope": "17O", "quadrupole_coupling_size_MHz": 6.99, "highest_NQR_line_MHz": 1.97}, "O3": {"Vzz_1e21_V_per_m2": -17.1, "asymmetry": 0.08, "isotope": "17O", "quadrupole_coupling_size_MHz": 10.6, "highest_NQR_line_MHz": 3.17}}}, "ground_state": {"method": "r²SCAN+rVV10", "program": "dft", "energy_above_hull_meV_per_atom": 240, "magnetic_order": "ferromagnetic", "kind_of_order_is_decided_in_this_method": false}, "notes_on_the_results": {"notes": ["By Löwdin's projections, Cu's d orbitals hold 9.30 electrons, and dxy + dx²−y² − (dxz + dyz)/2 − dz² is −0.60, with z along the axis of Vzz. These counts move charge from anions to cations, so they compare only between sites with like neighbours, and to about 0.03 electron. A positive imbalance makes Vzz more positive, but uneven p orbitals, which aren't counted, often outweigh it.", "Where the asymmetry is near 1, Vzz's sign and axis say little.", "The remaining notes are on the crystal's structure and ground state.", "The crystal's relaxation moved far from the starting structure.", "Its volume ends 6% smaller than in the measured structure from which it began. The calculation leaves out thermal and zero-point expansion.", "The magnetic order is undecided, since the lowest states are too close to rank with confidence. The spins lie 8.1 Å or more apart and hardly couple, so they would be paramagnetic at all but the lowest temperatures."]}, "run_times": {"this_property": ["r²SCAN+rVV10 single point with electric field gradients (61 atoms, 80 k-points, spin-polarised): 83 s on 16 vCPUs (AMD EPYC).", "r²SCAN+rVV10 single point (61 atoms, 80 k-points, spin-polarised): 2.2 min on 16 vCPUs (AMD EPYC).", "Together these used 57 vCPU-minutes."]}}